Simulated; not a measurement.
{"formula": "Sr3Sb4S9", "space_group": "Pna2_1", "property": "Bader charges", "method": {"name": "r²SCAN+rVV10, with Bader's analysis of the density", "program": "our DFT code", "known_error": "In our tests on over 100 crystals, our DFT code's and VASP's mean charges of an element differed by 0.01 e in the median, and by about 0.3 e at most, in perchlorates, where our DFT code's match a calculation with all the electrons."}, "notes": ["Sites are numbered by element in the order of the structure's list, and are given only where an element's atoms differ by 0.05 e or more.", "A Bader charge is not an oxidation state: in a salt it's usually smaller, and in an alloy it also counts how the atoms share the space.", "Our own script averages the atoms' charges, and gives any maximum of the density on a bond between two like atoms of a non-metal or metalloid to those atoms.", "The values leave out spin–orbit coupling.", "The remaining notes are on the crystal's structure and ground state.", "The gap in r²SCAN+rVV10 is typically 20 to 30% too narrow, by our tests."], "values": {"mean_charges_e": {"Sr": 1.55, "Sb": 1.24, "S": -1.07}, "charges_of_unlike_sites_e": {"S1": -1.17, "S2": -1.16, "S3": -0.98, "S4": -1.05, "S5": -1.01, "S6": -0.98, "S7": -1.15, "S8": -0.95, "S9": -1.16}, "mean_basin_volumes_Å3": {"Sr": 18.5, "Sb": 21.9, "S": 28.6}}, "structure": {"cell": {"a": 16.401, "b": 24.094, "c": 4.055}, "sites": [["Sr", "4a", 0.0563, 0.2336, 0], ["Sr", "4a", 0.1231, 0.0543, -0.0083], ["Sr", "4a", 0.1732, 0.6742, 0.5197], ["Sb", "4a", 0.0326, 0.3924, 0.5785], ["Sb", "4a", 0.0914, 0.8938, 0.9256], ["Sb", "4a", 0.1636, 0.5084, 0.0545], ["Sb", "4a", 0.2473, 0.3223, 0.5957], ["S", "4a", 0.0385, 0.6966, 0.0142], ["S", "4a", 0.0495, 0.1377, 0.4754], ["S", "4a", 0.0614, 0.5693, 0.5011], ["S", "4a", 0.0629, 0.963, 0.4824], ["S", "4a", 0.1351, 0.8043, 0.5057], ["S", "4a", 0.136, 0.3478, 0.006], ["S", "4a", 0.2044, 0.2261, 0.5363], ["S", "4a", 0.2425, 0.4668, 0.5129], ["S", "4a", 0.248, 0.5915, 0.0114]], "relaxed_in": "r²SCAN+rVV10", "starting_structure": "a measured one from the Crystallography Open Database"}, "ground_state": {"method": "r²SCAN+rVV10", "program": "our DFT code", "energy_above_hull_meV_per_atom": 0, "magnetic_order": "none"}, "run_times": {"this_property": ["Our DFT code, r²SCAN+rVV10 single point with Bader charges (64 atoms, 28 k-points): 1.9 min on 16 vCPUs (AMD EPYC)."]}}